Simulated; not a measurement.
{"formula": "CaMg14Cu", "space_group": "Amm2", "property": "relaxed structure and formation energy", "method": {"name": "r²SCAN", "program": "dft", "known_error": "On alloys and other crystals with few anions or none in our tests, it missed measured formation enthalpies by 0.05 eV per atom and volumes by 1.5% on average. Its competing phases and elements may have used any of our builds. Put on one zero, their energies agreed within 0.13 meV per atom in nine of ten, but about one magnetic run in fifty ended in another state."}, "notes": ["A learned potential took the relaxation's first steps, and DFT finished it. No distortion of lower symmetry was looked for, except any that an order of spins or orbitals brings, so the crystal may be unstable against one.", "The hull is built from a list of measured and predicted phases of these elements, in the same method. Most of those were relaxed by a learned potential and then loosely by DFT, which in a few left the potential's cell as it was.", "In our tests the cohesive energies of 22 transition metals missed by 0.4 eV per atom on average, and a compound carries its elements' errors in proportion.", "The states at the Fermi level are averaged over about 0.1 eV.", "A label such as Mg1 counts that element's sites, in the structure's order.", "The formation energy is relative to fcc Ca, hcp Mg and fcc Cu.", "The relaxed crystal is itself among the listed phases, one from the Materials Project."], "caution": "Some of these results are doubtful; see the notes after them.", "values": {"formation_energy_eV_per_atom": 0.032, "energy_above_hull_meV_per_atom": 75, "cohesive_energy_eV_per_atom": 1.84, "band_gap_eV": 0.0, "states_at_fermi_level_per_eV_per_atom": 0.39, "unenhanced_sommerfeld_coefficient_mJ_per_K2_per_mol_of_atoms": 0.93, "density_g_per_cm3": 2.03, "volume_Å3_per_atom": 22.66, "magnetic_order": "none", "dimensions_of_bonding": 3, "is_polar": true, "nearest_neighbours_Å": {"Mg–Cu": 2.84, "Mg–Mg": 2.99, "Ca–Cu": 3.15}, "neighbours": {"Ca": "2 Cu at 3.15 Å and 10 Mg at 3.18 to 3.25 Å [anticuboctahedron]", "Mg1": "12 Mg at 3.09 to 3.27 Å [anticuboctahedron]", "Mg2 and Mg6": "12 Mg at 3.05 to 3.41 Å [anticuboctahedron]", "Mg3": "1 Cu at 2.99 Å and 11 Mg at 3.09 to 3.41 Å [anticuboctahedron]", "Mg4": "11 Mg at 3.06 to 3.30 Å and 1 Ca at 3.18 Å [anticuboctahedron]", "Mg5": "1 Cu at 2.84 Å, 8 Mg at 2.99 to 3.27 Å and 2 Ca at 3.23 and 3.25 Å", "Mg7": "10 Mg at 3.04 to 3.37 Å, 1 Cu at 3.09 Å and 1 Ca at 3.24 Å [anticuboctahedron]", "Cu": "8 Mg (2 at 2.84, 2 at 2.99 and 4 at 3.09 Å) and 2 Ca at 3.15 Å"}, "lowest_mixture_of_other_formulas": [{"formula": "Mg", "share_of_atoms": 0.625}, {"formula": "CaMg2", "space_group": "P6_3/mmc", "share_of_atoms": 0.188, "formation_energy_eV_per_atom": -0.131, "structure_is_from": "the Materials Project"}, {"formula": "Mg2Cu", "space_group": "Fddd", "share_of_atoms": 0.188, "formation_energy_eV_per_atom": -0.095, "structure_is_from": "the Materials Project"}], "energy_above_that_mixture_meV_per_atom": 75}, "structure": {"cell": {"a": 10.227, "b": 6.245, "c": 11.355}, "sites": [["Ca", "2a", 0, 0, 0], ["Mg", "2b", 0.5, 0, 0.0171], ["Mg", "2b", 0.5, 0, 0.5137], ["Mg", "4c", 0.2223, 0, 0.3651], ["Mg", "4c", 0.2619, 0, 0.849], ["Mg", "4d", 0, 0.2396, 0.7482], ["Mg", "4e", 0.5, 0.2442, 0.2658], ["Mg", "8f", 0.2511, 0.2463, 0.6042], ["Cu", "2a", 0, 0, 0.5356]], "relaxed_in": "r²SCAN", "before_relaxation": {"source": "a calculated one from the Alexandria database", "space_group": "Amm2", "cell": {"a": 10.369, "b": 6.288, "c": 11.269}, "sites": [["Ca", "2a", 0, 0, 0], ["Mg", "2b", 0.5, 0, 0.0167], ["Mg", "2b", 0.5, 0, 0.5138], ["Mg", "4c", 0.2224, 0, 0.3615], ["Mg", "4c", 0.2612, 0, 0.8477], ["Mg", "4d", 0, 0.2401, 0.7479], ["Mg", "4e", 0.5, 0.244, 0.2661], ["Mg", "8f", 0.2504, 0.2464, 0.602], ["Cu", "2a", 0, 0, 0.5316]]}}, "notes_on_the_results": {"notes": ["Learned potentials relaxed some other structures of this formula and put them higher, and DFT didn't calculate them, so one may still be lower. The nearest is in space group P-6m2, and is estimated to lie about 10 meV per atom higher.", "No moments survive from a start with parallel spins."]}, "run_times": {"relaxation_and_ground_state": ["The learned potential PET-MAD, first guess at the structure, which DFT may not use (16 atoms): 12 s on 4 vCPUs (Intel Xeon).", "r²SCAN single point, 2 runs (16 atoms): 24 s (108 k-points, light settings) and 48 s (32 k-points, spin-polarised) on 4 vCPUs (Intel Xeon).", "r²SCAN single point, 2 runs (16 atoms): 22 s (108 k-points, spin-polarised, light settings) and 31 s (648 k-points) on 16 vCPUs (Intel Xeon).", "r²SCAN relaxation, 2 runs (16 atoms): 15 s (108 k-points, 5 steps) and 48 s (648 k-points, 4 steps) on 16 vCPUs.", "r²SCAN single point with band energies (16 atoms, 120 k-points, bands at 134 k-points): 43 s on 16 vCPUs (Intel Xeon).", "Together these used 48 vCPU-minutes."]}}